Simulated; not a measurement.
{"formula": "TiTaMn2", "space_group": "P4/mmm", "property": "relaxed structure and formation energy", "method": {"name": "r²SCAN", "program": "dft", "known_error": "On magnetic metals in our tests, it missed measured formation enthalpies by 0.08 eV per atom and volumes by 2% on average. Its competing phases and elements may have used any of our builds. Put on one zero, their energies agreed within 0.13 meV per atom in nine of ten, but about one magnetic run in fifty ended in another state."}, "notes": ["A learned potential took the relaxation's first steps, and DFT finished it. No distortion of lower symmetry was looked for, except any that an order of spins or orbitals brings, so the crystal may be unstable against one.", "The values with spin–orbit coupling rest on a further run, with no atom moved and the spins started along c. All the others leave it out.", "The hull is built from a list of measured and predicted phases of these elements, in the same method. Most of those were relaxed by a learned potential and then loosely by DFT, which in a few left the potential's cell as it was.", "In our tests the cohesive energies of 22 transition metals missed by 0.4 eV per atom on average, and a compound carries its elements' errors in proportion.", "The states at the Fermi level are averaged over about 0.1 eV.", "The formation energy is relative to ω-Ti (lower in r²SCAN than its usual form), bcc Ta and antiferromagnetic δ-Mn (lower in r²SCAN than its usual form).", "r²SCAN can give a metal moments that are too large, or that the real one lacks, and can choose the wrong order."], "values": {"formation_energy_eV_per_atom": -0.116, "energy_above_hull_meV_per_atom": 15, "cohesive_energy_eV_per_atom": 4.89, "band_gap_eV": 0.0, "states_at_fermi_level_per_eV_per_atom": 0.52, "unenhanced_sommerfeld_coefficient_mJ_per_K2_per_mol_of_atoms": 1.22, "density_g_per_cm3": 10.29, "volume_Å3_per_atom": 13.67, "magnetic_order": "ferromagnetic", "kind_of_order_is_decided_in_this_method": true, "net_moment_μB_per_formula_unit": 0.61, "formation_energy_with_spin_orbit_eV_per_atom": -0.122, "band_gap_with_spin_orbit_eV": 0.0, "states_at_fermi_level_with_spin_orbit_per_eV_per_atom": 0.5, "dimensions_of_bonding": 3, "is_polar": false, "nearest_neighbours_Å": {"Ti–Mn": 2.6, "Ta–Mn": 2.61}, "neighbours": {"Ti": "8 Mn at 2.60 Å, 2 Ta at 3.01 Å and 4 Ti at 3.02 Å", "Ta": "8 Mn at 2.61 Å, 2 Ti at 3.01 Å and 4 Ta at 3.02 Å", "Mn": "4 Ti at 2.60 Å, 4 Ta at 2.61 Å and 6 Mn (1 at 2.99 and 5 at 3.02 Å)"}, "lowest_mixture_of_other_formulas": [{"formula": "TiTa5Mn6", "space_group": "Cmmm", "share_of_atoms": 0.6, "formation_energy_eV_per_atom": -0.135, "structure_is_from": "Alexandria"}, {"formula": "TiMn", "space_group": "Pm-3m", "share_of_atoms": 0.4, "formation_energy_eV_per_atom": -0.124, "structure_is_by_analogy": true}], "energy_above_that_mixture_meV_per_atom": 15}, "structure": {"cell": {"a": 3.016, "c": 6.01}, "sites": [["Ti", "1a", 0, 0, 0], ["Ta", "1b", 0, 0, 0.5], ["Mn", "2h", 0.5, 0.5, 0.2487]], "relaxed_in": "r²SCAN", "before_relaxation": {"source": "a calculated one from the Open Quantum Materials Database", "space_group": "P4/mmm", "cell": {"a": 3.013, "c": 6.004}, "sites": [["Ti", "1a", 0, 0, 0], ["Ta", "1b", 0, 0, 0.5], ["Mn", "2h", 0.5, 0.5, 0.2467]]}}, "notes_on_the_results": {"notes": ["Another structure of this formula, one from the Materials Project in space group Fm-3m, lies 11 meV per atom below the crystal. That structure has a formation energy of −0.127 eV per atom and 13.6 Å³ per atom, and is listed with 4 atoms in its primitive cell. On its own mesh of k-points, that structure's gap is zero in r²SCAN."]}, "run_times": {"relaxation_and_ground_state": ["The learned potential PET-OMat, first guess at the structure, which DFT may not use (4 atoms): 7 s on 4 vCPUs (Intel Xeon).", "r²SCAN single point, 8 runs (spin-polarised): from 12 s (4 atoms, 192 k-points) to 3.4 min (8 atoms, 256 k-points, light settings) on 4 vCPUs (Intel Xeon), summing to 11 min.", "r²SCAN relaxation (4 atoms, 648 k-points, spin-polarised, 5 steps): 18 s on 4 vCPUs (Intel Xeon).", "r²SCAN relaxation, 2 runs (spin-polarised, 5 steps): 9 s (4 atoms, 3,872 k-points) and 17 s (8 atoms, 324 k-points) on 16 vCPUs.", "r²SCAN single point, 12 runs (light settings): from 7 s (4 atoms, 512 k-points) to 22 s (8 atoms, 256 k-points, spin-polarised) on 4 vCPUs (Intel Xeon), summing to 2.9 min.", "r²SCAN single point (8 atoms, 1,936 k-points, spin-polarised): 37 s on 16 vCPUs (Intel Xeon).", "r²SCAN single point with band energies (4 atoms, 3,872 k-points, bands at 337 k-points, spin-polarised): 7 s on 16 vCPUs (AMD EPYC).", "r²SCAN single point with density of states (4 atoms, 2,744 k-points, spin-polarised): 32 s on 4 vCPUs (Intel Xeon).", "r²SCAN+SOC single point with density of states (4 atoms, 2,744 k-points): 20 s on 16 vCPUs (Intel Xeon).", "Together these used 84 vCPU-minutes."]}}